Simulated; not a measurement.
{"formula": "EuHCl", "space_group": "P4/nmm", "property": "effective masses", "method": {"name": "r²SCAN without spin–orbit coupling or phonons, as the bare bands' conductivity masses, averaged over each edge's carriers at 300 K", "program": "The DFT code and BoltzTraP2 26.3.1", "known_error": "We have no test on magnets or on bands as narrow as its holes', whose masses depend strongly on the functional, and whose real carriers often hop as small polarons."}, "notes": ["A carrier's mass is the harmonic mean over directions.", "The distance to the next band is the least at one k-point, among the states within 0.1 eV of the edge.", "A density-of-states mass is that of one band with both spins which would hold as many carriers.", "Spin–orbit coupling on its heavy atoms can change the masses markedly.", "The moments are held in their order, which a real crystal may have lost at 300 K. Another order, even of nearly the same energy, can halve or double a heavy mass.", "Values are capped at 50 mₑ. A heavier mass is only rough, and the interpolation's noise can make it far too light.", "r²SCAN puts europium's filled 4f states too high, so the holes here may be theirs where a real crystal's aren't.", "Coordinates of k are in the reciprocal axes of the conventional cell.", "The remaining notes are on the crystal's structure and ground state.", "r²SCAN can make the volume of a compound of divalent Eu 5% too small.", "r²SCAN puts europium's filled 4f states too high, so the real gap may be much wider than r²SCAN's.", "r²SCAN can choose the wrong magnetic order, or give one to a crystal that really has none."], "caution": "Some of these results are doubtful; see the notes after them.", "values": {"electron_mass_mₑ": 0.64, "electron_masses_by_direction_mₑ": {"in the ab plane": 0.52, "along c": 1.2}, "electron_density_of_states_mass_mₑ": 0.43, "effective_density_of_conduction_states_at_300_K_per_cm3": 7e+18, "conduction_bottom_at": "Z", "distance_to_the_next_conduction_band_of_its_spin_eV": 1.14, "distance_to_the_conduction_bottom_of_the_other_spin_eV": 0.46, "hole_mass_mₑ": "over 50", "hole_masses_by_direction_mₑ": {"in the ab plane": "over 50", "along c": "over 50"}, "hole_density_of_states_mass_mₑ": "over 50", "valence_top_at": "near k = (0.3, 0, 0)", "distance_to_the_next_valence_band_of_its_spin_eV": 0.0, "distance_to_the_valence_top_of_the_other_spin_eV": "over 3"}, "structure": {"origin_choice": 2, "cell": {"a": 4.013, "c": 6.926}, "sites": [["Eu", "2c", 0.25, 0.25, 0.201], ["H", "2a", 0.75, 0.25, 0], ["Cl", "2c", 0.25, 0.25, 0.6491]], "relaxed_in": "r²SCAN", "starting_structure": "a calculated one from the Materials Project"}, "ground_state": {"method": "r²SCAN", "program": "dft", "energy_above_hull_meV_per_atom": 0, "magnetic_order": "ferromagnetic"}, "notes_on_the_results": {"notes": ["Holes, whose edge lies at a point near k = (0.3, 0, 0): 52 mₑ in the ab plane and 110 along c, with a harmonic mean of 64. Their density-of-states mass, that of one band with both spins which would hold as many carriers as all their valleys do, is 54 mₑ. Two bands of one spin meet at the edge. The other spin's edge lies about 3.46 eV lower.", "HSE06 puts the valence top near k = (0.2, 0.2, 0.33), so the holes' masses may differ from these.", "The gap of these bands, 0.49 eV, is well under HSE06's, 2.27, so their edges may be other states than the real ones, or have other shapes.", "A check of the slopes at some points suggests that the interpolation makes the holes about 12% too heavy."]}, "run_times": {"this_property": ["r²SCAN single point with band energies, 3 runs (6 atoms, 864 k-points, spin-polarised): from 18 s (bands at 1 k-point) to 20 s (bands at 60 k-points) on 4 vCPUs (AMD EPYC), summing to 57 s.", "r²SCAN single point with band energies, 3 runs (6 atoms, 864 k-points, spin-polarised): from 8 s (bands at 92 k-points) to 14 s (bands at 320 k-points) on 16 vCPUs (AMD EPYC), summing to 33 s.", "BoltzTraP2, band interpolation and Boltzmann transport (6 atoms, 16 bands, 173 irreducible k-points): 18 s on 4 vCPUs (Intel Xeon).", "Together these used 14 vCPU-minutes."]}}